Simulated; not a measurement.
{"title": "H• breaking the C–C back bond of (*C)₂CH₂, on diamond(111), with one H on each top C atom (after 1 H₂)", "sort": "a radical's attack on a back bond", "process": "chemical etching, by neutral molecules or atoms in a vacuum, with no ions, light or solvent", "equation": "(*C)₂CH₂ + H(g) → (*C)CH₃ + *C•", "notation": "A star marks an atom that is bound to the rest of the solid, a dot a dangling bond, and (g) one molecule or atom in the gas.", "surface": "diamond(111), with one H on each top C atom. The surface had already been through (*C)₃CH + H₂(g) → (*C)₂CH₂ + *CH. Each earlier step gave the lowest such product that a search found, whatever its barrier.", "molecules": ["H, hydrogen atom"], "series": [{"series": "A radical breaks one of a surface atom's bonds (the etchant: H; the atom's end groups: H₂; the atom's bonds to the solid: 2; the atom that the radical attacks: the reacting one; the earlier steps: 1 × H₂; the kind of bond: one to the solid)", "what_changes": "the surface and its site, and where an atom has unlike bonds the one that breaks", "here": "diamond(111), with one H on each top C atom; site 1; (*C)₂CH₂; bond to *C (a back bond)"}, {"series": "A radical breaks one of a surface atom's bonds (the etchant: H; the surface: diamond(111), with one H on each top C atom; the site: 1; the atom's end groups at first: H; the atom that the radical attacks: the reacting one; the kind of bond: one to the solid; the earlier steps' gas: H₂)", "what_changes": "the number of earlier steps on that atom", "here": "1, (*C)₂CH₂, bond to *C (a back bond)"}], "method": {"slab": "The slab was cut from the bulk crystal, with 3 bilayers and an H-capped back. The lowest bilayer and its H are held. For this record DFT relaxed all but the 48 held atoms of the slab's 130 (C₉₆H₃₄), in a periodic cell of 10.06 by 10.06 Å at 120° (0.88 nm²) that is 22.5 Å high.", "dft": "Plane-wave PAW DFT, with a cutoff of 510 eV (around which the plane waves fade out), a 2×2 mesh of k-points shifted from Γ by 0.5 and 0.5 of a step, Gaussian smearing of 0.01 eV and a dipole correction. Each gas is one molecule in a box, at the same cutoff. Structures were converged on r²SCAN+rVV10's own forces, to 0.03 eV/Å unless a doubt says otherwise, by our optimiser, in which a learned potential only chooses the next point. Each energy is then a single point with a search for lower electronic states, magnetic ones included. The values in HSE06-D3(BJ), rev-vdW-DF2, RPBE and ωB97M-V are such single points on r²SCAN+rVV10's structures, and not those methods' own minima or saddles. RPBE has no dispersion term, so can put a state that dispersion binds, as it does a large adsorbed molecule, far too high.", "search": "Paths were searched with the potential PET-MAD (PET-MAD-S 1.6, learned from r²SCAN without spin), with D3(BJ) added. From 2 choices of reacting atoms it relaxed 80 poses with the bonds half made, tried to climb from 8 of them to saddles, and drove the bonds from 26 other starts, and found 0 paths. One of the lowest paths was then tried in DFT. Each saddle has a negative curvature in DFT, and was followed down on both sides. A lower path, or another reaction altogether, may exist. Any barrier between the gas and the path's start wasn't searched for in DFT. Beside those counts, a second search from 28 new starts, with another learned potential, offered DFT one further path. The path that is given came from it. Paths that begin after some other reaction were refused. That was so for 1 of the first search's tries, so another reaction may come first. The lowest product was also sought by a second search, from new starts. Products with no other broken bond were also sought from every side of the bond. In a further try DFT led the etchant to the bond along 5 open lines, which PET-MAD had helped to choose. On a line, one of the etchant's atoms was held near points 0.2 Å apart while the rest relaxed roughly, and was then let go. Saddles were sought freely from the humps of any line that ended as asked. Of 5 starts, 4 gave the step's new bonds with no other change, and 1 took the etchant to another atom or bond. That gave no sound path that is over 0.1 eV lower. The adsorbed complex was relaxed from a minimum that this try or an earlier search had met.", "clusters": "A value “on a cluster” is the slab's in ωB97M-V, plus the named method's less ωB97M-V's on C6H15, which is cut from each structure around the reacting atoms, with H on its 10 cut bonds. A gas is its own cluster. Those runs are the DFT code's, all-electron and scalar-relativistic, with the functionals in x2c-TZVPPall with added diffuse functions, and with no counterpoise correction. CCSD(T) is on restricted Hartree–Fock orbitals, with a frozen core and frozen natural orbitals, in x2c-TZVPPall, and MP2 adds the step to x2c-QZVPPall with diffuse functions, without extrapolating. Whatever the cluster leaves out, such as most of a molecule's binding by dispersion, stays the hybrid's. As a test of the cut, the change from r²SCAN+rVV10 to ωB97M-V in the barrier differs by 0.18 eV between cluster and slab, or 18% of that value.", "zero_point_terms": "They are harmonic, from the vibrations of 11 atoms at and around the reacting bonds, with all the others held.", "warnings": "The optimiser's points go through the program's interface for dynamics, which can warn of a trajectory's energy whenever the search jumps to an unrelated structure. A real change of electronic state at a given structure shows against its single point, and is then listed as a doubt."}, "known_errors": ["For five abstractions of H from silanes and germane by H or Br atoms in the gas, whose measured activation energies are 0.03 to 0.22 eV, r²SCAN+rVV10 and HSE06-D3(BJ) gave no barrier, and CCSD(T) on r²SCAN+rVV10's paths was 67% too low, so all missed our mark. The highest step of one atom's removal didn't predict the measured activation energies of eight whole etches of Si and SiO₂, and missed our mark. Three of those, all by halogens or their atoms, had a stage for which no path to a stable product was found, and the other five were off by 0.8 eV on average (about 80%).", "In a random 44 steps with a whole barrier, a harder search from another seed moved that by a mean 0.04 eV (3%), and lowered no highest saddle by over 0.05 eV, but in two it found only a barrier 0.3 or 0.5 eV (5 or 48%) higher. Of eight with a partial or stray path, it lowered one by 1.05 eV (75% of those barriers' mean). Of 11 with no barrier, it gave a saddle in one. ", "Energies are electronic ones, extrapolated to no smearing, with no zero-point, thermal or entropy terms and no spin–orbit coupling. They hold for this slab and coverage, and the slab's size wasn't varied for this case.", "A surface that earlier steps prepared may not be in its lowest form. ", "An earlier step can leave the site far uphill, by up to 4 eV on diamond and SiC and about 1 eV on H-ended (110) faces of Si and Ge. The next step can relieve that strain, which may then be half or more of its reaction energy.", "A radical's barrier depends on the side from which it comes, and even a harder search can miss the best side. "], "doubts": ["Semilocal DFT spreads an unpaired electron too widely, which usually lowers a radical's barriers, and can remove them.", "Some of these results are doubtful; see the notes after them."], "reacting_bonds": {"mechanism_searched": "The radical binds to the reacting C atom, and the bond parts. An attack on the bond's other atom is another step.", "site_and_mechanism": "directly", "bonds_to_form": ["C81–H131"], "bonds_to_break": ["C81–C65"]}, "outcome": "One saddle was found on the path.", "values": [{"quantity": "barrier", "definition": "The energy of the saddle less that of the adsorbed complex. The path itself starts 0.05 eV above the latter, and no barrier between those two was calculated. That minimum lies above the reactants apart in CCSD(T) on a cluster and ωB97M-V, so there the rise from the gas is larger.", "eV": {"r²SCAN+rVV10": 0.99, "CCSD(T) on a cluster": 1.11, "HSE06-D3(BJ)": 1.07, "rev-vdW-DF2": 0.93, "RPBE": 0.95, "ωB97M-V": 1.15}, "agreement": "The slab's 4 methods with dispersion span 0.22 eV, or 22% of r²SCAN+rVV10's value.", "zero_point_term_to_add_eV": {"r²SCAN+rVV10": -0.01}}, {"quantity": "saddle's energy from the gas", "definition": "The energy of the saddle less that of the reactants apart. It's negative where the saddle lies below the gas's level.", "eV": {"r²SCAN+rVV10": 0.84, "CCSD(T) on a cluster": 1.17, "HSE06-D3(BJ)": 1.08, "rev-vdW-DF2": 0.75, "RPBE": 1.0, "ωB97M-V": 1.25}, "agreement": "The slab's 4 methods with dispersion agree on the sign, and span 0.50 eV, or 60% of r²SCAN+rVV10's value. RPBE, without dispersion, has the same sign as r²SCAN+rVV10.", "zero_point_term_to_add_eV": {"r²SCAN+rVV10": 0.05}}, {"quantity": "reverse barrier", "definition": "The energy of the saddle less that of the path's end.", "eV": {"r²SCAN+rVV10": 2.33, "CCSD(T) on a cluster": 2.33, "HSE06-D3(BJ)": 2.28, "rev-vdW-DF2": 2.15, "RPBE": 2.28, "ωB97M-V": 2.43}, "agreement": "The slab's 4 methods with dispersion span 0.28 eV, or 12% of r²SCAN+rVV10's value.", "zero_point_term_to_add_eV": {"r²SCAN+rVV10": -0.2}}, {"quantity": "largest rise", "definition": "Each method's own largest rise from one state to a later one, between the reactants and the products, among the states that it calculated. In r²SCAN+rVV10 it's from the adsorbed complex to the saddle.", "eV": {"r²SCAN+rVV10": 0.99, "CCSD(T) on a cluster": 1.17, "HSE06-D3(BJ)": 1.08, "rev-vdW-DF2": 0.93, "RPBE": 1.0, "ωB97M-V": 1.25}, "agreement": "The slab's 4 methods with dispersion span 0.32 eV, or 32% of r²SCAN+rVV10's value.", "zero_point_term_to_add_eV": {"r²SCAN+rVV10": -0.01}}, {"quantity": "adsorption energy", "definition": "The energy of the adsorbed complex less that of the reactants apart. It's negative where the gas binds, before it reacts. Only places near the reacting sites were searched.", "eV": {"r²SCAN+rVV10": -0.15, "CCSD(T) on a cluster": 0.07, "HSE06-D3(BJ)": 0.01, "rev-vdW-DF2": -0.18, "RPBE": 0.06, "ωB97M-V": 0.1}, "agreement": "The slab's 4 methods with dispersion disagree on the sign, and span 0.28 eV, or 187% of r²SCAN+rVV10's value. RPBE, without dispersion, has the opposite sign to r²SCAN+rVV10. CCSD(T) on a cluster has the opposite sign to r²SCAN+rVV10.", "zero_point_term_to_add_eV": {"r²SCAN+rVV10": 0.05}}, {"quantity": "reaction energy", "definition": "The energy of the path's end less that of the reactants apart. It's negative where the step releases energy. The product is the minimum in which this path ends, and may not be the lowest.", "eV": {"r²SCAN+rVV10": -1.49, "CCSD(T) on a cluster": -1.15, "HSE06-D3(BJ)": -1.2, "rev-vdW-DF2": -1.4, "RPBE": -1.28, "ωB97M-V": -1.18}, "agreement": "The slab's 4 methods with dispersion agree on the sign, and span 0.31 eV, or 21% of r²SCAN+rVV10's value. RPBE, without dispersion, has the same sign as r²SCAN+rVV10.", "zero_point_term_to_add_eV": {"r²SCAN+rVV10": 0.24}}], "rate_constants": {"about": "log₁₀ of rates in s⁻¹ over one saddle at one site, by harmonic transition-state theory. Each takes its method's energies, and r²SCAN+rVV10's quantum vibrations of the atoms that the zero-point terms cover, with those under 50 cm⁻¹ raised to that. The spread is that of the methods with dispersion. It isn't the whole error, since tunnelling, other paths, anharmonic motion and the other atoms' entropy are left out. None is given where a barrier is too low for the theory, or from a molecule that the method binds by under 3kT. They haven't been checked against measurements, and aren't rates of growth or etching.", "tables": [{"of": "From the gas over the saddle. It's for a free site and an ideal gas at 1 Torr, and holds while adsorbed molecules mostly desorb again. None is given where they would mostly fill the site.", "rates": [{"celsius": 25, "log10_per_second": {"r²SCAN+rVV10": -9.6, "CCSD(T) on a cluster": -15.2, "HSE06-D3(BJ)": -13.6, "rev-vdW-DF2": -8.1, "RPBE": -12.3, "ωB97M-V": -16.5}, "spread_in_decades": 8.4}, {"celsius": 250, "log10_per_second": {"r²SCAN+rVV10": -3.3, "CCSD(T) on a cluster": -6.5, "HSE06-D3(BJ)": -5.6, "rev-vdW-DF2": -2.4, "RPBE": -4.9, "ωB97M-V": -7.2}, "spread_in_decades": 4.8}, {"celsius": 600, "log10_per_second": {"r²SCAN+rVV10": 0.1, "CCSD(T) on a cluster": -1.8, "HSE06-D3(BJ)": -1.3, "rev-vdW-DF2": 0.6, "RPBE": -0.9, "ωB97M-V": -2.3}, "spread_in_decades": 2.9}]}, {"of": "From the adsorbed complex over the saddle. The molecule can desorb instead, so this doesn't rank gases by how readily they react.", "rates": [{"celsius": 25, "log10_per_second": {"r²SCAN+rVV10": -4.1, "CCSD(T) on a cluster": null, "HSE06-D3(BJ)": null, "rev-vdW-DF2": -3.1, "RPBE": null, "ωB97M-V": null}}]}, {"of": "Backwards from the path's end over the saddle.", "rates": [{"celsius": 25, "log10_per_second": {"r²SCAN+rVV10": -23.4, "CCSD(T) on a cluster": -23.3, "HSE06-D3(BJ)": -22.6, "rev-vdW-DF2": -20.4, "RPBE": -22.6, "ωB97M-V": -25.2}, "spread_in_decades": 4.8}, {"celsius": 250, "log10_per_second": {"r²SCAN+rVV10": -7.7, "CCSD(T) on a cluster": -7.7, "HSE06-D3(BJ)": -7.3, "rev-vdW-DF2": -6.0, "RPBE": -7.3, "ωB97M-V": -8.7}, "spread_in_decades": 2.7}, {"celsius": 600, "log10_per_second": {"r²SCAN+rVV10": 0.7, "CCSD(T) on a cluster": 0.7, "HSE06-D3(BJ)": 1.0, "rev-vdW-DF2": 1.7, "RPBE": 1.0, "ωB97M-V": 0.1}, "spread_in_decades": 1.6}]}]}, "notes": ["A separate search over sites and conformers found no product of this equation alone that lies more than 0.05 eV below this path's."], "states": {"about": "All of these are r²SCAN+rVV10's, unless a key names another method. An atom's number is its place in the cell, and a bonded neighbour is any atom within about 1.3 times the sum of the covalent radii, which at a saddle can be a mere contact. Energies count from the surface before the step, with any arriving gas far away. An imaginary wavenumber is from DFT's curvature along a direction that the optimiser's model gave, so its size is a lower limit. Stiff vibrations are the harmonic ones above 1300 cm⁻¹, of the atoms around the reacting bonds alone. Atoms' moments are Hirshfeld's. A slab's gap and edges are those of the whole thin slab at its k-points, surface states and underside included, so they aren't the material's own. Those points omit Γ, so they can overstate even the slab's gap, and serve only to compare states. The dipole is the whole cell's, and is positive where its positive end is on top.", "in_order": [{"state": "the surface before the step", "is": "a minimum", "lengths_Å": {"C81–C65": 1.58}, "stiff_vibrations_per_cm": [1302, 1352, 1422, 1658, 2926, 2941, 3030, 3084], "bonded_neighbours_Å": {"C65": "C86 1.51, C85 1.53, C81 1.58, C53 1.64", "C81": "H129 1.09, H113 1.09, C65 1.58, C77 1.58"}, "bader_charges_e": {"C65": 0.0, "C81": 0.03}, "gap_eV": {"r²SCAN+rVV10": 3.34, "HSE06-D3(BJ)": 3.77}, "band_edges_from_the_vacuum_eV": {"r²SCAN+rVV10": {"highest_filled": -3.93, "lowest_empty": -0.59}, "HSE06-D3(BJ)": {"highest_filled": -4.37, "lowest_empty": -0.61}}, "dipole_e_Å": -0.02}, {"state": "the arriving gas", "is": "an atom of H", "bonded_neighbours_Å": {"H131": "none"}, "bader_charges_e": {"H131": 0.0}, "moments_muB": {"molecule": 1.0, "H131": 1.0}}, {"state": "the adsorbed complex", "is": "a minimum off the path, the lowest that was found with the gas whole, which may lie at another site", "energy_eV": -0.15, "lengths_Å": {"H131–H114": 1.43, "H131–C82": 2.56}, "stiff_vibrations_per_cm": [1302, 1350, 1421, 1656, 2931, 2947, 3043, 3085], "bonded_neighbours_Å": {"C82": "H114 1.14, C78 1.48, C77 1.51, C66 1.55", "H114": "C82 1.14", "H131": "none"}, "bader_charges_e": {"C82": 0.0, "H114": 0.01, "H131": -0.08}, "moments_muB": {"cell": 1.0, "H131": 0.68, "C82": 0.11}, "gap_eV": {"r²SCAN+rVV10": 1.21, "HSE06-D3(BJ)": 2.0}, "dipole_e_Å": -0.15}, {"state": "the path's start", "is": "a minimum", "energy_eV": -0.1, "lengths_Å": {"C81–H131": 2.95, "C81–C65": 1.58}}, {"state": "the saddle", "is": "a saddle", "energy_eV": 0.84, "lengths_Å": {"C81–H131": 1.56, "C81–C65": 1.89}, "angles_deg": {"C65–C81–H131": 168}, "imaginary_wavenumber_per_cm": 1258, "stiff_vibrations_per_cm": [1319, 1418, 1536, 2935, 2944, 3138, 3209], "bonded_neighbours_Å": {"C65": "C86 1.50, C85 1.51, C53 1.59, C81 1.89", "C81": "H113 1.08, H129 1.08, C77 1.59, C65 1.89", "H131": "none"}, "bader_charges_e": {"C65": -0.04, "C81": -0.08, "H131": -0.07}, "moments_muB": {"cell": 1.0, "H131": 0.41, "C65": 0.23}, "gap_eV": {"r²SCAN+rVV10": 1.7, "HSE06-D3(BJ)": 2.3}, "dipole_e_Å": -0.14}, {"state": "the path's end", "is": "a minimum", "energy_eV": -1.49, "lengths_Å": {"C81–H131": 1.09, "C81–C65": 2.74}, "bonded_neighbours_Å": {"C65": "C85 1.48, C86 1.49, C53 1.49", "C81": "H113 1.08, H129 1.08, H131 1.09, C77 1.62", "H131": "C81 1.09"}, "bader_charges_e": {"C65": -0.07, "C81": 0.04, "H131": -0.03}, "moments_muB": {"cell": 1.0, "C65": 0.53}, "gap_eV": {"r²SCAN+rVV10": 2.01, "HSE06-D3(BJ)": 2.7}, "dipole_e_Å": -0.04}]}, "structures": {"about": "Positions in Å of the reacting groups and the atoms that hold them, with the vacuum along +z. The minima and saddles are r²SCAN+rVV10's. The slab is periodic in its plane, so two bonded atoms may be printed a cell apart.", "the path's start": "C53 2.48 5.81 9.73; C65 2.52 5.90 11.37; C77 -0.01 5.90 11.37; C81 1.26 5.60 12.26; C85 3.77 5.10 11.75; C86 2.57 7.37 11.71; H113 1.26 6.33 13.06; H129 1.26 4.67 12.83; H131 -0.51 5.80 14.61", "the saddle": "C53 2.49 5.81 9.72; C65 2.57 5.91 11.30; C77 -0.03 5.89 11.43; C81 1.13 5.56 12.48; C85 3.77 5.10 11.74; C86 2.56 7.36 11.70; H113 1.38 6.37 13.14; H129 1.41 4.61 12.90; H131 0.11 5.46 13.66", "the path's end": "C53 2.52 5.81 9.67; C65 2.65 5.90 11.15; C77 -0.09 5.88 11.58; C81 0.65 5.45 12.96; C85 3.76 5.09 11.69; C86 2.51 7.28 11.69; H113 1.67 5.76 13.11; H129 0.59 4.40 13.21; H131 0.05 5.96 13.72"}, "notes_on_the_results": {"doubts": ["The program warned of the electronic state or energy of the path's end (changed spin)."]}, "run_times": ["search for the lowest product with the learned potential PET-MAD and D3(BJ), 2 runs (130 to 131 atoms): 326 to 431 s each on 16 vCPUs (AMD EPYC).", "r²SCAN+rVV10 relaxation, with the learned potential PET-MAD choosing the steps, 12 runs (128 to 131 atoms): 43 to 749 s each on 16 vCPUs (AMD EPYC, Intel Xeon).", "r²SCAN+rVV10 single point, with a search for lower electronic states, 15 runs (128 to 131 atoms): 48 to 320 s each on 16 vCPUs (AMD EPYC, Intel Xeon, Intel Xeon 6975P-C).", "r²SCAN+rVV10 relaxation of a molecule in the DFT code, with the learned potential PET-MAD choosing the steps, 2 runs (1 to 2 atoms): 10 to 36 s each on 8 vCPUs (AMD EPYC).", "r²SCAN+rVV10 single point of a molecule in the DFT code, with a search for lower electronic states, 2 runs (1 to 2 atoms): 17 to 39 s each on 8 vCPUs (AMD EPYC).", "relaxations with the learned potential PET-MAD and D3(BJ) (130 atoms): 229 s on 8 vCPUs (AMD EPYC).", "search for the step's paths with the learned potential PET-MAD and D3(BJ) (131 atoms): 3,917 s on 16 vCPUs (AMD EPYC).", "starts for a second search with the learned potential PET-MAD and D3(BJ) (131 atoms): 278 s on 8 vCPUs (AMD EPYC).", "searches for saddles and their ends with a learned potential, and not DFT (131 atoms): 67 s on one shared H100.", "single points on a second search's paths with the learned potential PET-MAD and D3(BJ) (131 atoms): 69 s on 4 vCPUs (AMD EPYC).", "r²SCAN+rVV10 search for saddles and their ends in the DFT code, with the learned potential PET-MAD choosing the steps (131 atoms): 1,267 s on 16 vCPUs (Intel Xeon).", "first guesses at the step's saddles with the learned potential PET-MAD and D3(BJ) (131 atoms): 258 s on 16 vCPUs (AMD EPYC).", "relaxations with a learned potential, and not DFT (131 atoms): 29 s on one shared H100.", "checks of the proposed structures with the learned potential PET-MAD and D3(BJ) (131 atoms): 24 s on 8 vCPUs (AMD EPYC).", "rev-vdW-DF2 single point of a molecule in the DFT code, with a search for lower electronic states (1 atoms): 11 s on 8 vCPUs (AMD EPYC).", "RPBE single point of a molecule in the DFT code, with a search for lower electronic states (1 atoms): 8 s on 8 vCPUs (AMD EPYC).", "HSE06-D3(BJ) single point of a molecule in the DFT code, with a search for lower electronic states (1 atoms): 8 s on 8 vCPUs (AMD EPYC).", "rev-vdW-DF2 single point, with a search for lower electronic states (130 atoms): 74 s on 16 vCPUs (Intel Xeon).", "RPBE single point, with a search for lower electronic states (130 atoms): 44 s on 16 vCPUs (Intel Xeon).", "HSE06-D3(BJ) single point, with a search for lower electronic states (130 atoms): 263 s on 16 vCPUs (Intel Xeon).", "rev-vdW-DF2 single points on 3 structures in the DFT code, with a search for lower electronic states, 2 runs (131 atoms): 359 to 385 s each on 16 vCPUs (Intel Xeon, Intel Xeon 6975P-C).", "RPBE single points on 3 structures in the DFT code, with a search for lower electronic states, 2 runs (131 atoms): 184 to 196 s each on 16 vCPUs (AMD EPYC, Intel Xeon 6975P-C).", "HSE06-D3(BJ) single points on 3 structures in the DFT code, with a search for lower electronic states (131 atoms): 556 s on 16 vCPUs (AMD EPYC).", "r²SCAN+rVV10 force constants by finite differences in the DFT code, 5 runs (130 to 131 atoms): 327 to 1,058 s each on 16 vCPUs (AMD EPYC, Intel Xeon, Intel Xeon 6975P-C).", "r²SCAN+rVV10 force constants by finite differences in the DFT code (1 atoms): 29 s on 8 vCPUs (AMD EPYC).", "search for open lines to the bond with the learned potential PET-MAD and D3(BJ) (131 atoms): 397 s on 16 vCPUs (Intel Xeon).", "r²SCAN+rVV10 search for a direct attack in the DFT code, with the learned potential PET-MAD choosing the steps, 5 runs (131 atoms): 192 to 1,360 s each on 16 vCPUs (AMD EPYC, Intel Xeon).", "search for an intact product with the learned potential PET-MAD and D3(BJ) (131 atoms): 633 s on 16 vCPUs (AMD EPYC).", "ωB97M-V single point of a molecule in the DFT code, with a search for lower electronic states (1 atoms): 20 s on 8 vCPUs (AMD EPYC).", "ωB97M-V single point, with a search for lower electronic states (130 atoms): 28 s on one H100.", "HSE06-D3(BJ) single points on 3 structures in the DFT code, with a search for lower electronic states (131 atoms): 39 s on one H100.", "ωB97M-V single points on 3 structures in the DFT code, with a search for lower electronic states (131 atoms): 102 s on one H100.", "single points of a molecule or a capped cluster in HSE06-D3(BJ), ωB97M-V, r²SCAN+rVV10, in a triple-zeta basis, in the DFT code, 5 runs (1 to 21 atoms): 4 to 20 s each on 8 vCPUs (AMD EPYC).", "CCSD(T) of a molecule or a capped cluster in a triple-zeta basis, with MP2 in a quadruple-zeta one, in the DFT code, 5 runs (1 to 21 atoms): 3 to 1,009 s each on 8 vCPUs (AMD EPYC)."]}